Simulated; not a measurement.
{"formula": "BaW2P2", "space_group": "I4/mmm", "property": "orbital make-up of the electronic states", "method": {"name": "r²SCAN, with Löwdin's projections of the states", "program": "our DFT code", "known_error": "In our tests on 61 crystals, our DFT code and VASP agreed within 0.05 eV on a centre and 1 point on a share nine times in ten, but another choice of orbitals often changes a share by 10 to 60% of itself, and typically moves a centre by 0.1 eV, or by 0.3 for an early metal's d and 0.7 for a metal's p."}, "notes": ["Our DFT code projects the states on free atoms' orbitals, made orthogonal by Löwdin's method, and our own script averages over energy, so counts and shares are approximate.", "A shell's centre is the mean energy of the middle 80% of its filled states, over all its element's atoms, and its marks are the means around their 10% and 90% points. Its count includes its share of the bonds, so a formally empty shell has one too.", "Energies are from the Fermi level, and states are counted down to −17 eV. A shell may have gaps between its marks, so its centre is a mean and needn't be a level. Weight in a distant band can pull a mark far out, and the centre too.", "Densities of states are of both spins, and are converged to about 5%, except beside narrow peaks and in dips. Those at the Fermi level are averaged over about 0.1 eV, so beside a steep edge they take in its tail.", "The rest of the states lies in shells that aren't named, such as most elements' outer s, or in no orbital, as between the atoms. Most metals' empty p shells aren't projected on, so their neighbours' counts and shares take in part of that weight.", "The empty d shell of Ba is projected on for the shares, and not for the counts.", "The d shell of Ba is wide enough to take in part of the neighbours' states, so its weight at the Fermi level can be too high.", "These states are calculated without spin–orbit coupling, which would split Ba 5p and W 5d."], "values": {"filled_shells": {"Ba 5p": {"electrons_per_atom": 6.0, "centre_eV": -14.32, "lower_mark_eV": -14.9, "upper_mark_eV": -13.2}, "W 5d": {"electrons_per_atom": 5.1, "centre_eV": -3.29, "lower_mark_eV": -7.1, "upper_mark_eV": -0.9}, "P 3p": {"electrons_per_atom": 4.0, "centre_eV": -4.26, "lower_mark_eV": -6.2, "upper_mark_eV": -2.0}}, "states_at_the_fermi_level_per_eV_per_atom": 0.43, "mean_states_per_eV_per_atom_in_ranges_from_the_fermi_level": {"−1.5 to 0 eV": 0.35, "−0.3 to 0 eV": 0.39, "0 to 0.3 eV": 0.32, "0 to 1.5 eV": 0.64}, "shares_at_the_fermi_level_percent": {"W 5d": 68, "Ba 5d": 15, "P 3p": 8, "the rest": 9}, "states_at_the_fermi_level_per_eV_per_atom_of_its_element": {"Ba 5d": 0.31, "W 5d": 0.73, "P 3p": 0.088}}, "structure": {"cell": {"a": 3.852, "c": 14.099}, "sites": [["Ba", "2a", 0, 0, 0], ["W", "4d", 0, 0.5, 0.25], ["P", "4e", 0, 0, 0.3631]], "relaxed_in": "r²SCAN", "starting_structure": "a calculated one from the Alexandria database"}, "ground_state": {"method": "r²SCAN", "program": "our DFT code", "energy_above_hull_meV_per_atom": 79, "magnetic_order": "none"}, "notes_on_the_results": {"notes": ["Within 1.5 eV of the Fermi level the density of states, per eV and atom and averaged over about 0.1 eV, is highest (0.93) at the upper end of that range. Within 1.5 eV of the Fermi level it is lowest (0.24) at −0.45 eV."]}, "run_times": {"this_property": ["Our DFT code, r²SCAN single point with density of states, 2 runs (5 atoms, 10×10×10 k-mesh, 18×18×18 k-mesh for the density of states): 10 s each on 16 vCPUs (AMD EPYC).", "Of these, the runs added for the analysis of the shells (methods run: r²SCAN) used 2.7 vCPU-minutes.", "Of these, the runs added for the analysis of the Fermi level (methods run: r²SCAN) used 2.7 vCPU-minutes.", "A calculation may also rest on runs that weren't added for it."]}}